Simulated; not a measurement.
{"formula": "SrTeO4", "space_group": "I4_1/a", "property": "effective masses", "method": {"name": "r²SCAN without spin–orbit coupling or phonons, as the bare bands' conductivity masses, averaged over each edge's carriers at 300 K", "program": "The DFT code and BoltzTraP2 26.3.1", "known_error": "We have no test on bands as narrow as its holes', whose masses depend strongly on the functional, and whose real carriers often hop as small polarons, while in our tests the electrons' masses of 12 semiconductors were 8% off HSE06's."}, "notes": ["A carrier's mass is the harmonic mean over directions.", "The distance to the next band is the least at one k-point, among the states within 0.1 eV of the edge.", "The remaining notes are on the crystal's structure and ground state.", "The gap in r²SCAN is typically 20 to 30% too narrow, by our tests."], "values": {"electron_mass_mₑ": 0.51, "electron_density_of_states_mass_mₑ": 0.49, "effective_density_of_conduction_states_at_300_K_per_cm3": 8.7e+18, "conduction_bottom_at": "Γ", "distance_to_the_next_conduction_band_eV": 1.82, "hole_mass_mₑ": 8.4, "hole_masses_by_direction_mₑ": {"in the ab plane": 6.9, "along c": 15}, "hole_density_of_states_mass_mₑ": 15, "effective_density_of_valence_states_at_300_K_per_cm3": 1.5e+21, "valence_top_at": "Γ", "distance_to_the_next_valence_band_eV": 0.0}, "structure": {"origin_choice": 2, "cell": {"a": 5.467, "c": 11.939}, "sites": [["Sr", "4a", 0, 0.25, 0.125], ["Te", "4b", 0, 0.25, 0.625], ["O", "16f", 0.1509, 0.0128, 0.7075]], "relaxed_in": "r²SCAN", "starting_structure": "a calculated one from the Open Quantum Materials Database"}, "ground_state": {"method": "r²SCAN", "program": "dft", "energy_above_hull_meV_per_atom": 48, "magnetic_order": "none"}, "notes_on_the_results": {"notes": ["Two bands meet at the valence top, to within 5 meV.", "The remaining notes are on the crystal's structure and ground state.", "The crystal lies 48 meV per atom above another structure of this formula, a measured one (COD 2020520) in space group Pbcn."]}, "run_times": {"this_property": ["r²SCAN single point with band energies, 2 runs (12 atoms, 75 k-points): 9 s (bands at 12 k-points) and 12 s (bands at 49 k-points) on 4 vCPUs (AMD EPYC).", "r²SCAN single point with band energies, 4 runs (12 atoms, 75 k-points): from 8 s to 18 s (both of those: bands at 320 k-points) on 16 vCPUs (AMD EPYC), summing to 50 s.", "BoltzTraP2, band interpolation and Boltzmann transport (12 atoms, 7 bands, 576 irreducible k-points): 27 s on 4 vCPUs (AMD EPYC).", "Together these used 17 vCPU-minutes."]}}